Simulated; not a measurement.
{"formula": "Rb4KPu3O12", "space_group": "I4/m", "property": "orbital make-up of the electronic states", "method": {"name": "r²SCAN+U (U = 1 eV on Pu), with Löwdin's projections of the states", "program": "dft", "known_error": "We haven't tested it with a U on an f shell, and without a U another choice of orbitals often changes a share by 10 to 60% of itself, and typically moves a centre by 0.1 eV, or by 0.3 for an early metal's d and 0.7 for a metal's p."}, "notes": ["The DFT code projects the states on free atoms' orbitals, made orthogonal by Löwdin's method, and our own script averages over energy, so counts and shares are approximate.", "A shell's centre is the mean energy of the middle 80% of its filled states, over all its element's atoms, and its marks are the means around their 10% and 90% points. Its count includes its share of the bonds, so a formally empty shell has one too.", "What a shell has below the lowest energy that is counted, as in the 2s bands of N, O and F, is left out, so its count can be short.", "Energies are from the valence-band top, and states are counted down to −12 eV, or −17 for Rb 4p and K 3p. A shell may have gaps between its marks, so its centre is a mean and needn't be a level. Weight in a distant band can pull a mark far out, and the centre too.", "The U lowers the filled states of the shell that it acts on and raises the empty ones, so these figures depend on its size.", "In reality the 5f states of Pu are much changed by spin–orbit coupling and by correlation, which are left out, so their figures are only a rough guide.", "The shares of the highest filled and the lowest empty state are means over any states that are degenerate with them. Those within 0.3 eV can differ, since a flatter band nearby can outweigh that state.", "The rest of the states lies in shells that aren't named, such as most elements' outer s, or in no orbital, as between the atoms. Most metals' empty p shells aren't projected on, so their neighbours' counts and shares take in part of that weight.", "The d shell of Pu is wide enough to take in part of the neighbours' states, so its weight in the filled states can be too high.", "These states are calculated without spin–orbit coupling, which would split Rb 4p.", "The remaining notes are on the crystal's structure and ground state.", "With spin–orbit coupling a gap in r²SCAN+U is usually too narrow, so it needn't be nearer the real one than the gap without.", "r²SCAN+U can choose the wrong magnetic order, or give one to a crystal that really has none.", "With a U, an order of the f orbitals can distort a crystal far more than it really does."], "caution": "The crystal's structure or ground state is in some doubt; see the notes after the results.", "structure": {"cell": {"a": 8.756, "c": 8.753}, "sites": [["Rb", "8f", 0.25, 0.25, 0.25], ["K", "2a", 0, 0, 0], ["Pu", "2b", 0, 0, 0.5], ["Pu", "4c", 0, 0.5, 0], ["O", "4d", 0, 0.5, 0.25], ["O", "4e", 0, 0, 0.2895], ["O", "8h", 0.005, 0.2917, 0], ["O", "8h", 0.2591, 0.5024, 0]], "relaxed_in": "r²SCAN+U (U = 1 eV on Pu)", "starting_structure": "a calculated one from the Alexandria database"}, "values": {"filled_shells": {"Rb 4p": {"electrons_per_atom": 5.9, "centre_eV": -9.44, "lower_mark_eV": -9.6, "upper_mark_eV": -9.2}, "K 3p": {"electrons_per_atom": 5.9, "centre_eV": -12.03, "lower_mark_eV": -12.9, "upper_mark_eV": -11.8}, "Pu 6d": {"electrons_per_atom": 1.7, "centre_eV": -3.55, "lower_mark_eV": -5.8, "upper_mark_eV": -1.9}, "Pu 5f": {"electrons_per_atom": 4.8, "centre_eV": -2.16, "lower_mark_eV": -3.4, "upper_mark_eV": -0.6}, "O 2p": {"electrons_per_atom": 4.6, "centre_eV": -2.52, "lower_mark_eV": -4.0, "upper_mark_eV": -0.7}}, "shares_within_0.3_eV_of_the_valence_band_top_percent": {"O 2p": 52, "Pu 5f": 43, "Pu 6d": 1, "the rest": 3}, "shares_within_0.3_eV_of_the_conduction_band_bottom_percent": {"Pu 5f": 81, "O 2p": 15, "Pu 6d": 1, "the rest": 3}, "shares_of_the_highest_filled_state_percent": {"O 2p": 56, "Pu 5f": 40, "Pu 6d": 2, "the rest": 3}, "shares_of_the_lowest_empty_state_percent": {"Pu 5f": 96, "O 2p": 2, "the rest": 2}, "other_spins_edge_below_the_valence_band_top_eV": 0.44, "other_spins_edge_above_the_conduction_band_bottom_eV": 0.36, "top_and_bottom_have_opposite_spins": false}, "ground_state": {"method": "r²SCAN+U", "program": "dft", "energy_above_hull_meV_per_atom": 0, "magnetic_order": "ferromagnetic", "kind_of_order_is_decided_in_this_method": false}, "notes_on_the_results": {"notes": ["The highest energy at which Rb 4p holds most of the states is −9.28 eV, and the next band begins 4.60 eV above that. The highest energy at which K 3p holds most of the states is −11.73 eV, and the next band begins 2.05 eV above that.", "The remaining notes are on the crystal's structure and ground state.", "The crystal's structure is within 0.1 Å of space group I4/mmm.", "The crystal's relaxation began in space group Im-3m with 20 atoms in the primitive cell, and didn't keep that symmetry.", "The ground state's moments on plutonium are the spins alone, without the orbital moments that spin–orbit coupling brings. The real moments on plutonium, and their order, may be quite different, or they may vanish.", "The magnetic order is undecided, since the lowest states are too close to rank with confidence.", "The gap depends on the order: in r²SCAN+U and on the same k-points, another state, with a net moment of 3.0 μB per formula unit, has a gap that is 0.06 eV wider.", "The electrons with a U may settle in several states, and this is the lowest that a search found in this cell."]}, "run_times": {"this_property": ["r²SCAN+U single point with density of states (20 atoms, 4×4×4 k-mesh, 9×9×9 k-mesh for the density of states, spin-polarised): 2.0 min on 16 vCPUs (Intel Xeon)."]}}